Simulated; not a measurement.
{"formula": "ScMnRu", "space_group": "Imma", "property": "optical response and colour of a metal", "method": {"name": "r²SCAN", "program": "dft", "known_error": "In our tests on 21 metals, its reflectance near 633 nm missed the measured one by 4 percentage points in the median, but by 19 to 28 in copper, TiN and AuAl₂, and in an earlier test by 38 in VN."}, "notes": ["The spectrum is that of independent particles, without local fields or spin–orbit coupling. The free electrons' damping isn't calculated, but taken as 0.1 eV. The transitions between bands are smeared by 0.1 eV, and their lifetimes, which would smooth peaks and dips, are left out.", "A reflectance is a flat surface's at normal incidence, and the colour is that of its mirror reflection in daylight. They and ε are means over polarisations. The film is free-standing and has that mean ε, and the sunlight is AM1.5G. The sphere is far smaller than the wavelength, and a value for a range is a mean over photon energy.", "These are the figures of the magnetic order that is given, and can change much with that order. The plasma energy and colour can be far off if the moments are false.", "The lowest plasmon is taken as the first energy at which ε₁ rises through zero with an ε₂ under 2, or under 5 if that zero is sharp. The strongest peak of energy loss can lie far higher. Over 8 eV ε₁ often grazes zero, so the plasmon can be many eV wide, and another zero could have counted. Its energy hasn't been tested against measurement.", "The remaining notes are on the crystal's structure and ground state.", "r²SCAN can give a metal moments that are too large, or that the real one lacks, and can choose the wrong order.", "r²SCAN's large moments on Mn made several metals' volumes over 5% too large in our tests."], "structure": {"cell": {"a": 5.005, "b": 5.245, "c": 7.39}, "sites": [["Sc", "4e", 0, 0.25, 0.6262], ["Mn", "4c", 0.25, 0.25, 0.25], ["Ru", "4a", 0, 0, 0]], "relaxed_in": "r²SCAN", "starting_structure": "a calculated one from the Alexandria database"}, "values": {"unscreened_plasma_energy_of_free_electrons_eV": 3.74, "least_unscreened_plasma_energy_over_polarisations_eV": 3.06, "polarisation_of_plasmon_and_onset": "along b", "lowest_plasmon_eV": 9.18, "interband_onset_eV": null, "reflectance_percent": {"450 nm": 57, "550 nm": 56, "633 nm": 58, "650 nm": 58}, "permittivity_at_633_nm": {"ε1": -0.98, "ε2": 24}, "interband_ε2": {"0.5 eV": 73, "0.75 eV": 49, "1 eV": 37, "1.25 eV": 34, "1.5 eV": 32, "2 eV": 24, "3 eV": 20, "5 eV": 8.9}, "plasmonic_quality_−ε1/ε2_at_633_nm": 0.04, "colour_CIELAB": {"L*": 80, "a*": 1, "b*": -1, "C*": 1}, "sunlight_absorbed_by_an_opaque_piece_percent": 39, "daylight_through_a_10_nm_film_percent": 19, "width_of_hyperbolic_range_eV": 0.0, "absorption_of_a_small_sphere_in_water_um2_per_um3": {"400 to 700 nm": 12, "700 to 1350 nm": 4.2}, "mean_interband_ε2_from_800_to_2500_nm": 42}, "ground_state": {"method": "r²SCAN", "program": "dft", "energy_above_hull_meV_per_atom": 6, "magnetic_order": "antiferromagnetic"}, "notes_on_the_results": {"notes": ["The free electrons' plasma energy is 3.74 eV (3.5 along a, 4.5 along b and 3.1 along c). The plasmon is given for light polarised along b, where the crystal conducts best. With the transitions between bands, the lowest plasmon lies at 9.18 eV, where that polarisation's ε₁ rises through zero and ε₂, with the free electrons' part, is 1.4.", "For light polarised along b, the ε₂ of the transitions between bands is already over 1 at 0.3 eV, the lowest energy that is looked at, so no onset is given. A clear window, in which it stays under 1 just above the plasmon, is looked for only where the plasmon lies under 5 eV.", "At 633 nm, by axis, ε is 3.1 + 22i along a, −7.1 + 25i along b and 1.0 + 25i along c. Depending on the polarisation, it reflects 53% along a, 63% along b and 57% along c, a contrast of 10 points.", "The absorption of a small sphere of it in water has no strong, clear peak between 0.5 and 5 eV, but rises to 60 μm² per μm³ by 5 eV. The sphere's plasmon needs ε₁ near −3.5 and a small ε₂.", "From 0.75 eV to 2.80 eV, ε₁ is negative for one polarisation and positive for another. But to count as hyperbolic it has to be larger in size than ε₂ in both, and no such range is 0.05 eV wide. Within that stretch it comes nearest at 2.24 eV, where ε is 5.6 + 21i along a, −6.6 + 22i along b and 2.6 + 22i along c."]}, "run_times": {"this_property": ["r²SCAN single point with independent-particle optics (6 atoms, 10×10×10 k-mesh, 103 bands, k·p interpolation between the k-points, spin-polarised): 78 s on 16 vCPUs (AMD EPYC)."]}}